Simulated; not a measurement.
{"formula": "Ba2CaTe3", "space_group": "P-3m1", "property": "point defect", "of": {"defect": "interstitial Te"}, "method": {"name": "HSE06 supercell at one k-point, with the atoms held where r²SCAN+rVV10 left them after a search in PBEsol, and corrected for its size", "program": "VASP 6.6.1, with our DFT code for the band gap and the permittivities, and pydefect 0.10.1 for the correction"}, "notes": ["Charges from +2 to −2 were calculated, in a supercell of 48 atoms whose images lie 9.6 Å apart. There, at one mean-value k-point, away from Γ, VASP relaxed 16 defect structures with PBEsol, and then, with r²SCAN+rVV10, the best at each charge that the defect held. A relaxation stops, often at its first step in the second functional, once it is predicted to gain under 4 meV more in the first or 8 meV in the second, and that gain is counted. One that runs out of steps may have up to 50 meV left. The size correction (after Kumagai and Oba) uses a static permittivity of 11.4 to 11.5 by axis.", "Only its likeliest places were calculated, so a lower one may have been missed. Only the nearest neighbours are listed, so longer bonds may be left out.", "The remaining notes are on the crystal's structure and ground state.", "The gap in r²SCAN+rVV10 is typically 20 to 30% too narrow, by our tests.", "With spin–orbit coupling a gap in r²SCAN+rVV10 is usually too narrow, so it needn't be nearer the real one than the gap without."], "caution": "Some of these results are doubtful; see the notes after them.", "values": {"host_band_gap_eV": 2.18, "stable_charges": [2, 0], "further_charges_may_be_stable": true, "transition_levels": [{"charges": "+2/0", "above_valence_band_eV": 0.17, "below_conduction_band_eV": 2.01}]}, "structure": {"cell": {"a": 4.797, "c": 11.804}, "sites": [["Ba", "2d", "1/3", "2/3", 0.3227], ["Ca", "1a", 0, 0, 0], ["Te", "1b", 0, 0, 0.5], ["Te", "2d", "1/3", "2/3", 0.8551]], "relaxed_in": "r²SCAN+rVV10", "starting_structure": "a calculated one from the Open Quantum Materials Database"}, "ground_state": {"method": "r²SCAN+rVV10", "program": "our DFT code", "energy_above_hull_meV_per_atom": 24, "magnetic_order": "none"}, "notes_on_the_results": {"notes": ["VASP then ran HSE06 on three of the defect's structures and on the perfect cell, with the atoms held. Those are the states that were stable in r²SCAN or might become so, and the hybrid hasn't tested any other charge. The valence-band top is the perfect cell's highest level, moved by r²SCAN's step from its k-point to the true top, and the gap of 2.2 eV is HSE06's by our DFT code. These values leave out spin–orbit coupling, which narrows the ground state's gap by 0.24 eV.", "As the Fermi level rises through the gap, the defect's charge goes from +2 to 0. (+2/0) lies 0.17 eV above the valence-band top and 2.01 eV below the conduction-band bottom. It takes more than one electron at once, but there the charge +1 lies 0.05 eV higher, so near that a negative U isn't shown. No negative state was found to be stable in the gap.", "Counting from the valence-band top, the study from r²SCAN+rVV10's energies, in the same gap, has (+2/+1) at 0.06 eV; (+1/0) at 0.21 eV.", "At a charge of 0, it has 2 Te at 2.97 to 3.34 Å and 4 Ba at 3.22 to 3.49 Å, and one Te atom has moved 1.5 Å away from it. At a charge of +2, it has 3 Te at 2.85 to 3.10 Å, 1 Ca at 2.94 Å and 1 Ba at 3.35 Å, and one Ca atom has moved 1.0 Å away from it.", "That near the valence-band top, and at so high a charge, (+2/0) may not lie in the gap at all, given the error of the correction for the cell's size."], "on_the_method": {"known_error": "This sort of defect wasn't checked systematically, but donors' levels deeper than 0.1 eV were 0.3 eV from measured ones on average, and anion vacancies' 0.5 eV."}}, "run_times": {"this_property": ["Our DFT code, r²SCAN single point, 2 runs (6 atoms): 6 s (50 k-points) and 13 s (243 k-points) on 4 vCPUs (AMD EPYC).", "Our DFT code, r²SCAN single point with band energies, 2 runs (6 atoms, 50 k-points): 10 s (bands at 20 k-points) and 15 s (bands at 52 k-points) on 4 vCPUs (AMD EPYC).", "Our DFT code, HSE06 single point with band energies (6 atoms, 50 k-points, bands at 1 k-point): 29 s on 16 vCPUs (AMD EPYC).", "Our DFT code, r²SCAN single point with band energies (6 atoms, 72 k-points, bands at 4 k-points): 6 s on 4 vCPUs (AMD EPYC).", "Our DFT code, r²SCAN DFPT Γ-point phonons, permittivity and Born charges with their ground state (6 atoms, 72 k-points, further k-points of its own for the field's response): 21 s on 16 vCPUs (AMD EPYC).", "pydefect, finite-size charge corrections, 16 runs: 2 to 4 s each on 4 vCPUs (AMD EPYC), summing to 46 s.", "Its runs, timed or not, include those on the perfect crystal, and the semilocal search for the defect's structures."]}}